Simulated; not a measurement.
{"formula": "RbCe2Br6", "space_group": "C2/c", "property": "Bader charges", "method": {"name": "r²SCAN+U (U = 1 eV on Ce), with Bader's analysis of the density", "program": "our DFT code", "known_error": "In our tests on over 100 crystals, our DFT code's and VASP's mean charges of an element differed by 0.01 e in the median, and by about 0.3 e at most, in perchlorates, where our DFT code's match a calculation with all the electrons."}, "notes": ["A Bader charge is not an oxidation state: in a salt it's usually smaller, and in an alloy it also counts how the atoms share the space.", "Our own script averages the atoms' charges, and gives any maximum of the density on a bond between two like atoms of a non-metal or metalloid to those atoms.", "The remaining notes are on the crystal's structure and ground state.", "In our tests on UO₂, CeO₂ and CeF₃, the gap in r²SCAN+U was about 1 to 3 eV too narrow (against the measured gaps in Chen and Kaltsoyannis, J. Phys. Chem. C 126, 11426, 2022; Lukens et al., Chemical Science, 2023; and Itoh et al., Journal of Luminescence, 2009).", "r²SCAN+U can choose the wrong magnetic order, or give one to a crystal that really has none."], "caution": "The crystal's structure or ground state is in some doubt; see the notes after the results.", "values": {"mean_charges_e": {"Rb": 0.88, "Ce": 1.81, "Br": -0.75}, "mean_basin_volumes_Å3": {"Rb": 30.0, "Ce": 23.4, "Br": 44.7}}, "structure": {"cell": {"a": 15.987, "b": 12.779, "c": 7.967, "beta": 115.92}, "sites": [["Rb", "4e", 0, 0.1805, 0.25], ["Ce", "8f", 0.2363, 0.4232, 0.9239], ["Br", "8f", 0.1282, 0.0423, 0.6717], ["Br", "8f", 0.1306, 0.4057, 0.5076], ["Br", "8f", 0.1374, 0.2608, 0.0388]], "relaxed_in": "r²SCAN+U (U = 1 eV on Ce)", "starting_structure": "a calculated one from the Alexandria database"}, "ground_state": {"method": "r²SCAN+U", "program": "our DFT code", "energy_above_hull_meV_per_atom": 29, "magnetic_order": "ferromagnetic", "kind_of_order_is_decided_in_this_method": false}, "notes_on_the_results": {"notes": ["The basins leave out 6% of the cell, where the density is under 0.001 electrons per bohr³.", "The remaining notes are on the crystal's structure and ground state.", "The magnetic order is undecided, since the lowest states are too close to rank with confidence.", "An order of the f orbitals shifts atoms by up to 0.06 Å, which is averaged out in the structure that is given."]}, "run_times": {"this_property": ["Our DFT code, r²SCAN+U single point with Bader charges (18 atoms, 80 k-points, spin-polarised): 7.0 min on 16 vCPUs (Intel Xeon)."]}}